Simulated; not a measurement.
{"formula": "Ag2PdO2", "space_group": "Immm", "property": "shifts of the vibrations at Γ with pressure", "method": {"name": "harmonic modes at Γ, from force constants by perturbation theory in r²SCAN, in cells with 1% less and more volume, with the shape and atoms relaxed", "program": "The DFT code, with our own scripts for the modes and their slopes", "known_error": "In our tests on 14 insulators without moments, half of 62 measured slopes, all under 10 cm⁻¹ per GPa, were met within 0.4, and nine in ten within 1.1."}, "notes": ["A Grüneisen parameter is −d ln ν/d ln V, and a slope is that times the frequency over the bulk modulus, both at zero pressure and 0 K.", "Under 50 cm⁻¹ neither a Grüneisen parameter nor a slope counts as a value, since a small error in the forces can change them much.", "In our tests, two codes' Grüneisen parameters differed by up to 0.15 for lines above 170 cm⁻¹, and mostly by up to 0.4 for those from 90 to 150, and none under 90 was compared. For a line near 90 cm⁻¹ that pressure softens fast, they were −5.9 and −4.4.", "Polar modes are taken at their transverse frequencies.", "The remaining notes are on the crystal's structure and ground state.", "r²SCAN puts Cu's and Ag's filled d levels too high, so such a compound's gap is typically 0.8 to 1.5 eV too narrow, and can close."], "values": {"highest_mode_slope_cm-1_per_GPa": 1.8, "highest_mode_gruneisen_parameter": 0.37, "least_gruneisen_parameter_of_modes_from_50_cm-1": -0.1, "modes": [{"frequency_cm-1": 35, "symmetry": "B3u", "allowed_in": "infrared", "gruneisen_parameter": null, "slope_cm-1_per_GPa": null, "kinetic_energy_and_motion": "Pd 47%, Ag 39%"}, {"frequency_cm-1": 36, "symmetry": "B2g", "allowed_in": "Raman", "gruneisen_parameter": null, "slope_cm-1_per_GPa": null, "kinetic_energy_and_motion": "Ag 100%"}, {"frequency_cm-1": 53, "symmetry": "B3g", "allowed_in": "Raman", "gruneisen_parameter": -0.1, "slope_cm-1_per_GPa": 0.0, "kinetic_energy_and_motion": "Ag 84%, O 16%"}, {"frequency_cm-1": 94, "symmetry": "B1u", "allowed_in": "infrared", "gruneisen_parameter": 4.6, "slope_cm-1_per_GPa": 4.3, "kinetic_energy_and_motion": "Pd 46%, Ag 39%"}, {"frequency_cm-1": 125, "symmetry": "Ag", "allowed_in": "Raman", "gruneisen_parameter": 4.2, "slope_cm-1_per_GPa": 5.3, "kinetic_energy_and_motion": "Ag 100%"}, {"frequency_cm-1": 157, "symmetry": "B2u", "allowed_in": "infrared", "gruneisen_parameter": 0.8, "slope_cm-1_per_GPa": 1.3, "kinetic_energy_and_motion": "Pd 69%, Ag 30%"}, {"frequency_cm-1": 356, "symmetry": "B3g", "allowed_in": "Raman", "gruneisen_parameter": 0.92, "slope_cm-1_per_GPa": 3.3, "kinetic_energy_and_motion": "O 84%, Ag 16%"}, {"frequency_cm-1": 398, "symmetry": "B2u", "allowed_in": "infrared", "gruneisen_parameter": 0.51, "slope_cm-1_per_GPa": 2.0, "kinetic_energy_and_motion": "O 90%"}, {"frequency_cm-1": 425, "symmetry": "B2g", "allowed_in": "Raman", "gruneisen_parameter": 0.68, "slope_cm-1_per_GPa": 2.9, "kinetic_energy_and_motion": "O 100%; stretches Pd–O"}, {"frequency_cm-1": 463, "symmetry": "B3u", "allowed_in": "infrared", "gruneisen_parameter": 0.93, "slope_cm-1_per_GPa": 4.3, "kinetic_energy_and_motion": "O 77%, Pd 23%; stretches Pd–O"}, {"frequency_cm-1": 473, "symmetry": "Ag", "allowed_in": "Raman", "gruneisen_parameter": 0.62, "slope_cm-1_per_GPa": 2.9, "kinetic_energy_and_motion": "O 100%; stretches Pd–O"}, {"frequency_cm-1": 474, "symmetry": "B1u", "allowed_in": "infrared", "gruneisen_parameter": 0.37, "slope_cm-1_per_GPa": 1.8, "kinetic_energy_and_motion": "O 76%, Pd 24%; stretches Pd–O"}], "bulk_modulus_GPa": 100, "percent_change_of_axes_for_1_percent_of_volume": {"a": 0.32, "b": 0.07, "c": 0.61}}, "structure": {"cell": {"a": 3.01, "b": 4.554, "c": 9.938}, "sites": [["Ag", "4i", 0, 0, 0.3576], ["Pd", "2a", 0, 0, 0], ["O", "4j", 0.5, 0, 0.1392]], "relaxed_in": "r²SCAN", "starting_structure": "a measured one from the Crystallography Open Database"}, "ground_state": {"method": "r²SCAN", "program": "dft", "energy_above_hull_meV_per_atom": 33, "magnetic_order": "none"}, "notes_on_the_results": {"notes": ["A separate calculation of its harmonic spectrum, by frozen waves, found no imaginary mode at its own wavevectors."]}, "run_times": {"this_property": ["r²SCAN relaxation in a fixed cell, 8 runs (5 atoms, 512 k-points): from 8 s (1 step) to 15 s (4 steps) on 4 vCPUs (AMD EPYC), summing to 83 s.", "r²SCAN DFPT Γ-point phonons with their ground state, 4 runs (5 atoms): from 27 s to 58 s (both of those: 1,296 k-points) on 16 vCPUs, summing to 2.8 min.", "Together these used 51 vCPU-minutes."]}}